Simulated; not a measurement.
{"formula": "Pb2Nb2O3(SeO3)4", "space_group": "C2/c", "property": "relaxed structure and ground state", "method": {"name": "r²SCANh", "program": "dft", "in_general": "The crystal is relaxed with density functional theory in a plane-wave PAW code, using r²SCANh, a hybrid of r²SCAN with a tenth of exact exchange, with spin. DFT starts from a learned potential's guess (PET-MAD or PET-OMat) where that lies near the starting structure, and from the starting structure too where the guess goes far. A few collinear magnetic orders are tried wherever a moment survives, and the relaxation keeps the starting symmetry unless such an order lowers it. All this is at 0 K, for perfectly ordered crystals, without zero-point energy, spin–orbit coupling, a Hubbard U or long-range dispersion forces. Here r²SCAN relaxes each crystal first and searches its magnetic orders. r²SCANh then relaxes it again on a coarser k-mesh, and its energy is corrected to the usual mesh by the change that r²SCAN shows between the two. That leaves an error of about 2 meV per atom in an insulator, and up to 20 in a metal. Where both functionals give a crystal no moments and a gap of over 0.15 eV, and r²SCAN shows that the coarser mesh displaces its structure, that is corrected in the same way.", "caveats": ["Spin–orbit coupling, which is left out, may narrow this gap. In our tests on 186 insulators with lead, pooled over methods from PBE and r²SCAN to hybrids and G₀W₀, it took 0.3 eV off the gap in the median, and up to 1.4."]}, "structure": {"cell": {"a": 26.614, "b": 7.054, "c": 7.69, "beta": 94.44}, "sites": [["Pb", "8f", 0.2034, 0.1102, 0.3129], ["Nb", "8f", 0.071, 0.4922, 0.239], ["Se", "8f", 0.0796, 0.0766, 0.515], ["Se", "8f", 0.1889, 0.3908, 0.9389], ["O", "4e", 0, 0.499, 0.25], ["O", "8f", 0.0749, 0.229, 0.6887], ["O", "8f", 0.0753, 0.2252, 0.338], ["O", "8f", 0.0753, 0.4254, 0.0166], ["O", "8f", 0.1404, 0.0233, 0.5303], ["O", "8f", 0.1484, 0.4968, 0.2887], ["O", "8f", 0.2167, 0.2343, 0.8134], ["O", "8f", 0.234, 0.4387, 0.4514]], "relaxed_in": "r²SCANh", "starting_structure": "a measured one from the Crystallography Open Database", "before_relaxation": {"space_group": "C2/c", "cell": {"a": 26.493, "b": 7.001, "c": 7.686, "beta": 94.5}, "sites": [["Pb", "8f", 0.2024, 0.1119, 0.3125], ["Nb", "8f", 0.071, 0.4913, 0.2371], ["Se", "8f", 0.0787, 0.0733, 0.5139], ["Se", "8f", 0.1888, 0.391, 0.938], ["O", "4e", 0, 0.4969, 0.25], ["O", "8f", 0.074, 0.2281, 0.6875], ["O", "8f", 0.0751, 0.2215, 0.3364], ["O", "8f", 0.0747, 0.4265, 0.0152], ["O", "8f", 0.1396, 0.0171, 0.532], ["O", "8f", 0.1481, 0.4935, 0.2856], ["O", "8f", 0.2171, 0.2339, 0.8131], ["O", "8f", 0.2345, 0.4374, 0.4517]]}}, "values": {"volume_Å3_per_atom": 15.64, "density_g_per_cm3": 5.34, "formation_energy_eV_per_atom": -1.574, "band_gap_eV": 3.78, "least_direct_gap_eV": 3.81, "magnetic_order": "none"}, "measured": ["Measured at an unlisted temperature: a = 26.493 Å, b = 7.001 Å, c = 7.686 Å and β = 94.50° (Li et al., Inorganic Chemistry, 2010; COD 4315915). The relaxed volume is 1.3% larger. In the measured cell, the relaxed fractional coordinates put every atom within 0.05 Å of its measured place."], "notes_on_the_results": {"notes": ["Relaxed Pb₂Nb₂O₃(SeO₃)₄: space group C2/c, 46 atoms in the primitive cell, 15.64 Å³ per atom, 5.34 g/cm³", "Neighbours: Pb has 7 O at 2.39 to 2.98 Å [1 more O at 3.09 Å]. Nb has 6 O at 1.79 to 2.21 Å [NbO₆ octahedron, uneven bonds, angles 81 to 101°]. Se1 and Se2 have 3 O at 1.66 to 1.73 Å [SeO₃ trigonal pyramid]. O1 has 2 Nb at 1.90 Å (177° apart). O2, O3 and O6 have 1 Se at 1.71 to 1.73 Å and 1 Nb at 2.01 to 2.06 Å (Se–O–Nb 134 to 150°). O4 has 2 Nb at 1.79 and 2.21 Å (149° apart). O5 and O7 have 1 Se at 1.66 to 1.68 Å and 2 Pb at 2.46 to 2.80 Å. O8 has 1 Se at 1.70 Å and 3 Pb (1 at 2.39, 1 at 2.65 and 1 at 2.98 Å). The shortest Nb–Nb distance is 3.80 Å.", "Formation energy: −1.574 eV per atom, from fcc Pb (space group Fm-3m), bcc Nb (space group Im-3m), trigonal Se (space group P3_121) and O₂ molecules.", "Magnetism: no moments.", "r²SCAN had relaxed the crystal to 15.74 Å³ per atom.", "Band gap (r²SCANh): 3.78 eV, indirect, from a point near k = (0.3, 0.39, −0.17) to a point near k = (0, 0.2, 0). At their nearest, the two edges' k-points lie 0.23 Å⁻¹ apart. The least direct gap is 3.81 eV, at a point near k = (0.13, 0.36, −0.13). Spin–orbit coupling, which is left out, may narrow this gap. In our tests on 186 insulators with lead, pooled over methods from PBE and r²SCAN to hybrids and G₀W₀, it took 0.3 eV off the gap in the median, and up to 1.4. On this structure r²SCAN's gap is 3.09 eV, and its least direct gap is 3.11 eV. Here k is in the reciprocal axes of the conventional cell."]}, "run_times": {"this_calculation": ["The learned potential PET-MAD, first guess at the structure, which DFT may not use (46 atoms): 17 s on 4 vCPUs (AMD EPYC).", "r²SCAN single point, 3 runs (46 atoms): from 25 s to 47 s (both of those: 64 k-points) on 16 vCPUs, summing to 1.7 min.", "r²SCAN single point (46 atoms, 6 k-points): 12 s on 4 vCPUs (AMD EPYC).", "r²SCAN relaxation (46 atoms, 15 k-points, 7 steps): 36 s on 16 vCPUs (AMD EPYC).", "r²SCANh relaxation (46 atoms, 6 k-points, 9 steps): 2.4 min on 16 vCPUs (AMD EPYC).", "r²SCAN single point with band energies, 3 runs (46 atoms, 15 k-points): from 23 s (bands at 46 k-points) to 37 s (bands at 42 k-points) on 16 vCPUs, summing to 89 s.", "r²SCANh single point with band energies (46 atoms, 9 k-points, bands at 3 k-points): 3.4 min on 16 vCPUs (Intel Xeon).", "Together these used 2.6 vCPU-hours."]}}